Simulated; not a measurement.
{"formula": "RhSbSe", "space_group": "P2_13", "property": "band gap", "method": {"name": "HSE06, without phonons or spin–orbit coupling, but for the values that name the coupling", "program": "dft"}, "notes": ["HSE06's band edges were sought on its k-mesh, at points where the ground state's bands lie at or near their edges, and where its own levels pointed to a narrower gap. So a place that symmetry doesn't fix is usually taken from those bands, and is only rough.", "The change that spin–orbit coupling makes to the gap is from HSE06 made self-consistent with it.", "Coordinates of k are in the reciprocal axes of the conventional cell."], "values": {"band_gap_eV": 1.19, "gap_type": "indirect", "valence_top_at": "near k = (0.39, 0.33, 0)", "conduction_bottom_at": "near k = (0.14, 0, 0)", "least_direct_gap_eV": 1.53, "least_direct_gap_at": "near k = (0.25, 0.01, 0.03)", "band_gap_with_spin_orbit_eV": 1.14, "least_direct_gap_with_spin_orbit_eV": 1.5}, "structure": {"cell": {"a": 6.224}, "sites": [["Rh", "4a", 0.2539, 0.2539, 0.2539], ["Sb", "4a", 0.6271, 0.6271, 0.6271], ["Se", "4a", 0.8713, 0.8713, 0.8713]], "relaxed_in": "r²SCAN", "starting_structure": "a calculated one from the Materials Project"}, "ground_state": {"method": "r²SCAN", "program": "dft", "energy_above_hull_meV_per_atom": 0, "band_gap_eV": 0.88, "band_gap_with_spin_orbit_eV": 0.83, "magnetic_order": "none"}, "notes_on_the_results": {"on_the_method": {"known_error": "In our tests on 13 compounds of Ru, Rh or Os without moments, to which it gave under 2.3 eV, HSE06's gap was always wider than the measured one, by 0.35 eV on average."}}, "run_times": {"this_property": ["HSE06 single point with band energies, 2 runs (12 atoms): 39 s (3×3×3 k-mesh, bands at 3 k-points) and 71 s (54 k-points, bands at 5 k-points) on 16 vCPUs (AMD EPYC).", "HSE06 single point (12 atoms, 54 k-points): 43 s on 16 vCPUs (AMD EPYC).", "HSE06+SOC single point with band energies (12 atoms, 3×3×3 k-mesh, bands at 3 k-points): 2.5 min on 32 vCPUs (AMD EPYC).", "Together these used 2.0 vCPU-hours."]}}